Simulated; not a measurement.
{"step": "cyclo[C(CH2CH3)(O)CHCHCHCHCH]* → PhEt* + O*", "abbreviations": {"PhEt": "ethylbenzene, C8H10"}, "face": "Mo(110)", "about": "Part of a network of reactions for the thermal atomic layer deposition of Mo on itself. The slab was cut from the crystal at rev-vdW-DF2's lattice (a = 3.149 Å), and is 6.7 Å thick, with its lowest 50% of atoms held. In rev-vdW-DF2's tests of this slab with Cl, CO and an adatom, a finer k-mesh than the energies' moved an energy of adsorption by up to 0.03 eV (1.5%), a wider cell (where the site was the same) by 0.02 eV (0.8%), and more held layers by 0.02 eV (0.9%), where the percentages are of those energies' mean size. ", "method": "Plane-wave PAW DFT in our DFT code. rev-vdW-DF2 made the structures and vibrations, from starts that learned potentials proposed, and r²SCAN+rVV10, optB88-vdW and RPBE are single points on those structures. optB88-vdW is close kin to rev-vdW-DF2, so their agreement shows little, and RPBE has no dispersion, so it binds large fragments too weakly. A star marks what is adsorbed. Each fragment is alone in its cell on a clean face, where a film that grows is crowded and rough. Energies are electronic, with no zero-point energy unless they say so. The slab is Mo64, with its lowest 32 atoms held, in a cell of 1.12 nm² by 25 Å, with a dipole correction. Its k-mesh is 2×2 shifted for structures and 3×3 for energies, which are extrapolated from a Gaussian smearing of 0.2 eV. Each energy had a search for lower electronic states. rev-vdW-DF2's also tested for a magnet, and the other methods have spin only where it found one. Wavenumbers are with the slab held still, so by the reduced mass the stretch of a bond to one of its atoms is too low, by up to about half where that atom is much the lighter. Reactants and products are each at their lowest found, and apart, from runs that aren't among those timed here. Atoms count as bonded within 1.22 times the sum of their covalent radii plus 0.1 Å, and hollows of different stacking aren't told apart.", "search": "The learned potential PET-MAD began 18 scans and 40 guesses with the bonds half made, and refined the lowest, which it also tried at 24 other places. Another learned potential climbed from 32 copies of the lowest tops. DFT tried 3 of the lowest paths, and a lower one may exist. Moves between sites and conformers are taken to be faster than the step. One calculator jumped between all these structures, which is the likely cause of any warning on its trajectory's energy.", "known_errors": ["Against 15 barriers of small molecules on Ru, Rh, Ir and NiAl, derived from measurements (three are those of functionals that match molecular beams, one of them RPBE), the mean absolute error was 0.41 eV (46% of the mean size) in rev-vdW-DF2, 0.50 (55%) in r²SCAN+rVV10, 0.35 (39%) in optB88-vdW and 0.16 (18%) in RPBE. On average rev-vdW-DF2 put the 7 from the gas 0.56 eV (77%) too low, the 5 splittings on the surface 0.29 eV (31%) too low and the 3 recombinations 0.28 eV (22%) too high. In rev-vdW-DF2, 29 differences between them of over 0.2 eV (0.87 on average) were 58% off, and 86% had the right sign. So rev-vdW-DF2 missed our pass mark (0.2 eV and 25%, with differences under 50% off and 85% right in sign). RPBE met it. Trends between faces are barely tested. No measured case had a halogen, a precursor or a large ligand, or was on Mo or a silicide.", "A random 162 steps were searched again on PET-MAD alone, about three times as hard and from another seed. In rev-vdW-DF2 its top was over 0.1 eV lower (about 14% of a typical barrier) in 24, and that much higher in 11. Only 10 of the lower ones were converged saddles that lead to the products, and those were at most 0.5 eV lower.", "As a test of the program alone, VASP made r²SCAN+rVV10 single points on the same structures for 1099 steps of smaller fragments without spin. Its barriers differed from our DFT code's by a mean 0.004 eV (0.6% of their mean size), and by at most 0.03."], "outcome": "The top is a saddle that was converged on DFT's forces, with a negative curvature along its mode. DFT relaxations from its two sides gave the structures before and after it. Those could stop at 0.05 eV/Å, so either may be a shelf and no true minimum.", "top_above_the_reactants_eV": {"rev-vdW-DF2": 0.11, "r²SCAN+rVV10": 0.12, "optB88-vdW": 0.11, "RPBE": 0.21, "range": "0.10 eV, 73% of their mean size (0.01 eV without RPBE)"}, "reaction_energy_eV": {"rev-vdW-DF2": -1.81, "r²SCAN+rVV10": -1.88, "optB88-vdW": -1.85, "RPBE": -1.85, "range": "0.07 eV, 4% of their mean size (0.07 eV without RPBE)", "signs": "agree"}, "rates": {"about": "By transition-state theory, at kT/h over the highest in free energy of the top and the two sides, with no tunnelling, diffusion or count of equivalent paths. Where two fragments meet, a constant is per site, and is to be multiplied by both coverages. The adsorbate's atoms vibrate harmonically on a rigid slab, with imaginary modes and those under 50 cm⁻¹ raised to that, which understates the entropy of what is loosely bound.", "°C": [200, 300, 400], "forward": {"rev-vdW-DF2_zero_point_change_to_the_top_eV": -0.04, "rev-vdW-DF2_prefactor_over_the_top_at_300_°C_per_s": "7.8e+12", "log10_rate_constant_per_s": {"rev-vdW-DF2": [12.1, 12.3, 12.4], "r²SCAN+rVV10": [12.0, 12.2, 12.4], "optB88-vdW": [12.1, 12.3, 12.4], "RPBE": [11.1, 11.5, 11.7], "range": [1.0, 0.8, 0.7], "range_without_RPBE": [0.1, 0.1, 0.0]}}, "backward": {"rev-vdW-DF2_zero_point_change_to_the_top_eV": -0.01, "rev-vdW-DF2_prefactor_over_the_top_at_300_°C_per_s": "1.5e+12", "log10_rate_constant_per_s": {"rev-vdW-DF2": [-8.2, -4.6, -2.1], "r²SCAN+rVV10": [-9.0, -5.3, -2.7], "optB88-vdW": [-8.6, -5.0, -2.4], "RPBE": [-9.6, -5.8, -3.1], "range": [1.4, 1.2, 1.0], "range_without_RPBE": [0.8, 0.7, 0.6]}}}, "in_rev-vdW-DF2": {"apart": {"cyclo[C(CH2CH3)(O)CHCHCHCHCH]*": "O to 2 Mo; C to 2 Mo (×3); C to 1 Mo (×2)", "PhEt*": "C to 1 Mo (×3); C to 3 Mo; C to 2 Mo (×2)", "O*": "O to 3 Mo"}, "along_the_path": {"before": {"eV_against_the_top_on_the_structures_mesh": -0.04, "parting_C8–O9_Å": 1.53, "bonded": "C to 1 Mo (×2); O to 3 Mo; C to 2 Mo (×4)"}, "top": {"eV_against_the_top_on_the_structures_mesh": 0.0, "parting_C8–O9_Å": 1.72, "bonded": "C to 1 Mo (×2); O to 3 Mo; C to 2 Mo (×4)"}, "after": {"eV_against_the_top_on_the_structures_mesh": -1.55, "parting_C8–O9_Å": 2.79, "bonded": "C to 1 Mo (×4); O to 3 Mo; C to 2 Mo (×2)"}}, "at_the_top": {"bonds_to_the_slab_Å": {"C8–Mo(s)": [2.43], "O9–Mo(s)": [2.08, 2.14, 2.19], "C10–Mo(s)": [2.37, 2.45], "C12–Mo(s)": [2.38, 2.68], "C14–Mo(s)": [2.48, 2.53], "C16–Mo(s)": [2.2], "C18–Mo(s)": [2.31, 2.58]}, "own_bonds_Å": {"C1–C5": 1.53, "C5–C8": 1.52, "C8–O9": 1.72, "C8–C10": 1.5, "C10–C12": 1.48, "C12–C14": 1.46, "C14–C16": 1.45, "C8–C18": 1.5, "C16–C18": 1.49}, "bader_charge_e": -1.8, "bader_charges_e": {"C1": 0.03, "C5": 0.07, "C8": 0.18, "O9": -1.02, "C10": -0.31, "C12": -0.21, "C14": -0.2, "C16": -0.2, "C18": -0.29}, "work_function_eV": {"clean": 4.84, "with_it": 3.87}, "d_band_centre_of_the_bonded_atoms_when_clean_eV": -0.21, "largest_move_of_a_slab_atom_Å": 0.14, "wavenumbers_cm-1": "304i 67 91 135 142 183 218 238 245 292 342 382 388 441 465 480 507 536 609 687 697 750 780 811 838 868 892 918 931 997 1020 1034 1058 1087 1103 1172 1196 1254 1287 1291 1301 1322 1341 1363 1428 1445 1454 2776 2912 2934 2948 2973 3015 3021 3034 3038 3060", "structure_Å": "C1 0.00 0.00 4.91; H2 -0.46 -0.30 5.86; H3 1.02 -0.42 4.87; H4 0.09 1.10 4.90; C5 -0.85 -0.50 3.74; H6 -1.87 -0.09 3.80; H7 -0.93 -1.60 3.75; C8 -0.24 -0.08 2.41; O9 -1.41 -0.76 1.34; C10 -0.27 1.38 2.06; H11 -1.17 1.88 2.47; C12 0.97 2.18 2.15; H13 0.92 3.11 2.72; C14 2.25 1.47 2.19; H15 3.07 2.00 2.67; C16 2.29 0.02 2.24; H17 3.06 -0.45 2.86; C18 1.04 -0.73 1.97; H19 1.10 -1.80 2.30; Mo(s) 0.12 0.08 0.01; Mo(s) -1.61 -2.47 0.07; Mo(s) -2.68 0.19 0.00; Mo(s) -0.72 2.67 0.13; Mo(s) 1.96 2.66 0.04; Mo(s) 2.93 0.17 0.14; Mo(s) 1.19 -2.46 0.05"}}, "run_times": ["a search for a fragment's poses with the learned potential PET-MAD (83 atoms): 563 s on 16 vCPUs (AMD EPYC).", "a search for a step's saddles with the learned potential PET-MAD (83 atoms): 558 s on 16 vCPUs (AMD EPYC).", "rev-vdW-DF2 search for a saddle and its ends in our DFT code, with the learned potential PET-MAD choosing the steps, 2 runs (83 atoms): 177 to 1,051 s each on 16 vCPUs (AMD EPYC).", "rev-vdW-DF2 relaxation of a slab in our DFT code (64 atoms): 29 s on 16 vCPUs (AMD EPYC).", "rev-vdW-DF2 single point on a slab in our DFT code, with a search for lower electronic states, 3 runs (64 to 83 atoms): 20 to 493 s each on 16 vCPUs (AMD EPYC).", "r²SCAN+rVV10 single point on a slab in our DFT code, with a search for lower electronic states, 2 runs (64 to 83 atoms): 166 to 219 s each on 16 vCPUs (AMD EPYC).", "optB88-vdW single point on a slab in our DFT code, with a search for lower electronic states, 2 runs (64 to 83 atoms): 41 to 65 s each on 16 vCPUs (AMD EPYC).", "RPBE single point on a slab in our DFT code, with a search for lower electronic states, 2 runs (64 to 83 atoms): 45 to 61 s each on 16 vCPUs (AMD EPYC).", "searches for saddles and their ends with a learned potential, and not DFT (83 atoms): 14 s on one shared H100.", "rev-vdW-DF2 force constants of an adsorbate by finite differences in our DFT code, 4 runs (83 atoms): 436 to 788 s each on 16 vCPUs (AMD EPYC)."]}